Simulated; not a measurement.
{"formula": "BaTe4O9", "space_group": "C2/c", "property": "effective masses", "method": {"name": "r²SCAN without spin–orbit coupling or phonons, as the bare bands' conductivity masses, averaged over each edge's carriers at 300 K", "program": "The DFT code and BoltzTraP2 26.3.1", "known_error": "In our tests against HSE06 with spin–orbit coupling, r²SCAN's mean masses were 8% off for the electrons of 12 semiconductors and 13% off for the holes of nine, which were mostly too light."}, "notes": ["A carrier's mass is the harmonic mean over directions.", "The distance to the next band is the least at one k-point, among the states within 0.1 eV of the edge.", "Spin–orbit coupling on its heavy atoms can change the masses markedly.", "Coordinates of k are in the reciprocal axes of the conventional cell.", "The remaining notes are on the crystal's structure and ground state.", "The gap in r²SCAN is typically 20 to 30% too narrow, by our tests."], "structure": {"cell": {"a": 19.693, "b": 4.55, "c": 23.294, "beta": 113.13}, "sites": [["Ba", "8f", 0.2089, 0.2174, 0.1596], ["Te", "8f", 0.0398, 0.323, 0.6528], ["Te", "8f", 0.0831, 0.348, 0.5086], ["Te", "8f", 0.1129, 0.1727, 0.2813], ["Te", "8f", 0.197, 0.0159, 0.4498], ["O", "8f", 0.0064, 0.4975, 0.0566], ["O", "8f", 0.0602, 0.2833, 0.1822], ["O", "8f", 0.0906, 0.2145, 0.746], ["O", "8f", 0.1128, 0.2611, 0.4349], ["O", "8f", 0.1261, 0.2633, 0.6412], ["O", "8f", 0.1361, 0.311, 0.0321], ["O", "8f", 0.1672, 0.0651, 0.8607], ["O", "8f", 0.203, 0.2355, 0.2763], ["O", "8f", 0.2383, 0.1782, 0.551]], "relaxed_in": "r²SCAN", "starting_structure": "a measured one from the Crystallography Open Database"}, "values": {"electron_mass_mₑ": 2.0, "electron_masses_by_direction_mₑ": {"at 5° from the normal to the ab plane": 1.7, "along b": 1.9, "at 5° from a": 2.6}, "electron_density_of_states_mass_mₑ": 2.0, "effective_density_of_conduction_states_at_300_K_per_cm3": 7.1e+19, "conduction_bottom_at": "zone-boundary point k = (1, 0, 0)", "distance_to_the_next_conduction_band_eV": 0.0, "hole_mass_mₑ": 2.9, "hole_masses_by_direction_mₑ": {"along b": 1.2, "at 17° from c": 6.7, "at 17° from the normal to the bc plane": 11}, "hole_density_of_states_mass_mₑ": 3.8, "effective_density_of_valence_states_at_300_K_per_cm3": 1.9e+20, "valence_top_at": "zone-boundary point k = (0.5, 0.5, 0)", "distance_to_the_next_valence_band_eV": 0.0}, "ground_state": {"method": "r²SCAN", "program": "dft", "energy_above_hull_meV_per_atom": 0, "magnetic_order": "none"}, "run_times": {"this_property": ["r²SCAN single point with band energies (56 atoms, 12 k-points, bands at 22 k-points): 64 s on 4 vCPUs (Intel Xeon 6975P-C).", "r²SCAN single point with band energies, 6 runs (56 atoms, 12 k-points): from 12 s (bands at 1 k-point) to 5.2 min (bands at 320 k-points) on 16 vCPUs, summing to 17 min.", "BoltzTraP2, band interpolation and Boltzmann transport (56 atoms, 12 bands, 535 irreducible k-points): 10 s on 4 vCPUs (Intel Xeon).", "Together these used 4.7 vCPU-hours."]}}